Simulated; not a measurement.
{"formula": "Ti5Ta2Rh", "space_group": "Fmm2", "property": "electric field gradients and quadrupole couplings", "method": {"name": "r²SCAN", "program": "dft", "known_error": "In our tests on 74 crystals, 83 quadrupole couplings of various elements lay typically 10% from the measured ones, and within 25% four times in five, though small ones can be far off."}, "notes": ["The gradients are for atoms at rest. Vzz is the tensor's principal value of largest size. A coupling is the size of eQVzz/h, for the isotope's tabulated quadrupole moment Q (Stone, IAEA, INDC(NDS)-0833, 2021). A site's number counts its element's sites in the structure's order.", "Spin–orbit coupling is left out, which can move the gradients at and beside Ta. In our tests it moved some heavy elements' by next to nothing, and Bi's in Bi₂Se₃ by over half."], "caution": "Some of these results are doubtful; see the notes after them.", "values": {"sites": {"Ti1": {"Vzz_1e21_V_per_m2": 2.82, "asymmetry": 0.14, "Vzz_axis": "along a", "isotope": "49Ti", "quadrupole_coupling_size_MHz": 16.8, "highest_NQR_line_MHz": 3.6}, "Ti2": {"Vzz_1e21_V_per_m2": 3.26, "asymmetry": 0.0, "Vzz_axis": "towards a neighbouring Ti", "isotope": "49Ti", "quadrupole_coupling_size_MHz": 19.5, "highest_NQR_line_MHz": 4.18}, "Ti3": {"Vzz_1e21_V_per_m2": 1.93, "asymmetry": 0.25, "Vzz_axis": "towards a neighbouring Ti", "isotope": "49Ti", "quadrupole_coupling_size_MHz": 11.5, "highest_NQR_line_MHz": 2.45}, "Ta": {"Vzz_1e21_V_per_m2": 14.7, "asymmetry": 0.6, "isotope": "181Ta", "quadrupole_coupling_size_MHz": 1128, "highest_NQR_line_MHz": 233}, "Rh": {"Vzz_1e21_V_per_m2": -1.76, "asymmetry": 0.41}}}, "structure": {"cell": {"a": 6.464, "b": 8.964, "c": 9.154}, "sites": [["Ti", "4a", 0, 0, 0], ["Ti", "8b", 0.25, 0.25, 0.0317], ["Ti", "8d", 0.2383, 0, 0.2722], ["Ta", "8c", 0, 0.2365, 0.7868], ["Rh", "4a", 0, 0, 0.5258]], "relaxed_in": "r²SCAN", "starting_structure": "a calculated one from the Alexandria database"}, "ground_state": {"method": "r²SCAN", "program": "dft", "energy_above_hull_meV_per_atom": 122, "magnetic_order": "none"}, "notes_on_the_results": {"notes": ["At Ta and Rh, a coarser mesh of k-points may change the gradient by up to a quarter, or by 0.04 × 10²¹ V/m² where it is small."]}, "run_times": {"this_property": ["r²SCAN single point with electric field gradients, 2 runs (8 atoms): 15 s (1,372 k-points) and 51 s (2,916 k-points) on 16 vCPUs."]}}